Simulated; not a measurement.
{"formula": "V12Sn3Ge", "space_group": "Pmmm", "property": "Mössbauer parameters", "of": {"nucleus": "119Sn"}, "method": {"name": "r²SCAN", "program": "dft", "known_error": "In our tests its isomer shifts missed 27 measured ones by 0.12 mm/s on average, and its splittings were typically a quarter off, and too large for tin(II)."}, "notes": ["The parameters are for atoms at rest. Velocities are for the γ ray of 23.87 keV. The splitting has the sign of eQVzz, for the excited level's tabulated quadrupole moment Q of −132 mb (Stone, IAEA, INDC(NDS)-0833, 2021). A site's number counts its element's sites in the structure's order.", "The hyperfine field rests on the calculated magnetic order, leaves out its orbital and dipolar parts, and isn't given as a value. At Sb in Pd₂MnSb it was 15% too large (Phys. Rev. C 13, OSTI 7362589).", "The isomer shift is against CaSnO₃ or SnO₂, from the density at the nucleus by a straight line that is fitted to the measured shifts of 27 sites. How well it ranks similar crystals hasn't been tested.", "Spin–orbit coupling is left out, which can move the gradients at and beside Sn. In our tests it moved some heavy elements' by next to nothing, and Bi's in Bi₂Se₃ by over half.", "The gradients are those of the magnetic state, whose order, uneven filling of the orbitals or slight distortion can give a site a gradient or an asymmetry that the structure's symmetry forbids.", "The remaining notes are on the crystal's structure and ground state.", "r²SCAN can give a metal moments that are too large, or that the real one lacks, and can choose the wrong order."], "caution": "The crystal's structure or ground state is in some doubt; see the notes after the results.", "structure": {"cell": {"a": 4.913, "b": 4.919, "c": 9.853}, "sites": [["V", "2i", 0.2476, 0, 0], ["V", "2j", 0.2679, 0, 0.5], ["V", "2r", 0, 0.5, 0.1264], ["V", "2r", 0, 0.5, 0.3792], ["V", "4v", 0.5, 0.2553, 0.2642], ["Sn", "1f", 0.5, 0.5, 0], ["Sn", "2q", 0, 0, 0.2536], ["Ge", "1h", 0.5, 0.5, 0.5]], "relaxed_in": "r²SCAN", "starting_structure": "a calculated one from the Alexandria database"}, "values": {"sites": {"Sn1": {"isomer_shift_mm_per_s": 1.45, "quadrupole_splitting_mm_per_s": -0.47, "Vzz_1e21_V_per_m2": 5.53, "asymmetry": 0.46, "Vzz_axis": "at 73° to its shortest bond (to V)", "contact_hyperfine_field_T": null}, "Sn2": {"isomer_shift_mm_per_s": 1.44, "quadrupole_splitting_mm_per_s": -0.13, "Vzz_1e21_V_per_m2": 1.42, "asymmetry": 0.79, "Vzz_axis": "towards a neighbouring V", "contact_hyperfine_field_T": null}}, "mean_isomer_shift_mm_per_s": 1.44}, "ground_state": {"method": "r²SCAN", "program": "dft", "energy_above_hull_meV_per_atom": 33, "magnetic_order": "antiferromagnetic"}, "notes_on_the_results": {"notes": ["At Sn1 the calculation gives a contact hyperfine field of zero.", "At Sn2 the calculation gives a contact hyperfine field of size 6.8 T.", "By Löwdin's projections, Sn1's valence shell holds 1.34 s and 3.44 p electrons, of which the p orbital along the axis of Vzz holds 1.13 electrons, and the two across it 1.15 each on average; Sn2's valence shell holds 1.32 s and 3.42 p electrons, of which the p orbital along the axis of Vzz holds 1.14 electrons, and the two across it 1.14 each on average. These counts move charge from anions to cations, so they compare only between sites with like neighbours, and to about 0.03 electron. In our tests an imbalance of under 0.2 electron followed the gradient poorly. In a few test crystals an s electron was worth about +3.6 mm/s of shift, and a p electron −0.4.", "The remaining notes are on the crystal's structure and ground state.", "In its magnetic order, a distortion strains the crystal by up to 0.3% and shifts atoms by up to 0.08 Å, which is averaged out in the structure that is given."]}, "run_times": {"this_property": ["r²SCAN single point with electric field gradients, 2 runs (16 atoms, spin-polarised): 3.7 min (360 k-points) and 9.6 min (800 k-points) on 16 vCPUs (AMD EPYC).", "r²SCAN single point (16 atoms, 384 k-points, spin-polarised): 4.1 min on 16 vCPUs (AMD EPYC).", "Together these used 4.6 vCPU-hours."]}}